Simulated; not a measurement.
{"formula": "SrOs2F11", "space_group": "I4/mcm", "property": "band gap", "method": {"name": "HSE06, without phonons or spin–orbit coupling", "program": "dft", "known_error": "In our one test on a magnet of a 4d or 5d metal HSE06's gap was about 2 eV wider than the measured one, and in 44 magnetic insulators of 3d metals it missed by 0.7 eV on average."}, "notes": ["The least direct gap is taken within one spin.", "Spin–orbit coupling, which is left out, may change this gap.", "Coordinates of k are in the reciprocal axes of the conventional cell.", "The remaining notes are on the crystal's structure and ground state.", "The magnetic orders were compared without spin–orbit coupling, which is strong on Os, and can change which is lowest.", "r²SCAN can choose the wrong magnetic order, or give one to a crystal that really has none."], "caution": "The crystal's structure or ground state is in some doubt; see the notes after the results.", "structure": {"cell": {"a": 8.989, "c": 10.792}, "sites": [["Sr", "4a", 0, 0, 0.25], ["Os", "8h", 0.1585, 0.6585, 0], ["F", "4d", 0, 0.5, 0], ["F", "8h", 0.304, 0.804, 0], ["F", "32m", 0.0573, 0.2326, 0.3731]], "relaxed_in": "r²SCAN", "starting_structure": "a guess, made by putting other elements into another crystal's structure, and relaxing or resizing it with learned potentials"}, "values": {"band_gap_eV": 0.63, "gap_type": "indirect, but nearly direct", "valence_top_at": "Γ", "conduction_bottom_at": "zone-boundary point k = (0.5, 0.5, 0)", "least_direct_gap_eV": 0.64, "least_direct_gap_at": "Γ", "band_gap_with_spin_orbit_eV": null}, "ground_state": {"method": "r²SCAN", "program": "dft", "energy_above_hull_meV_per_atom": 0, "band_gap_eV": 0.35, "band_gap_with_spin_orbit_eV": 0.25, "magnetic_order": "ferromagnetic", "kind_of_order_is_decided_in_this_method": false}, "notes_on_the_results": {"notes": ["Both edges belong to the minority spin.", "HSE06 with spin–orbit coupling isn't set up here for magnets. The change that the coupling makes in r²SCAN would leave a gap of 0.53 eV, but what it does to this partly filled shell there needn't hold in HSE06.", "The remaining notes are on the crystal's structure and ground state.", "The magnetic order is undecided, since the lowest states are too close to rank with confidence."]}, "run_times": {"this_property": ["HSE06 single point with band energies, 2 runs (28 atoms, 16 k-points, bands at 4 k-points, spin-polarised): 37 to 77 s each on 16 vCPUs.", "PBEsol+U single point, 6 runs (28 atoms, 2×2×2 k-mesh, spin-polarised): 9 to 21 s each on 4 vCPUs (Intel Xeon), summing to 90 s.", "PBEsol+U search for the lowest filling of the orbitals (28 atoms, 2×2×2 k-mesh, spin-polarised, light settings): 7.0 min on 4 vCPUs (Intel Xeon).", "Together these used 64 vCPU-minutes."]}}